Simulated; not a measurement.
{"series": "dissociative adsorption, as the crystal changes (reaction: PH₃(g) → PH₂* + H*; face: (001)-2×1; cover of the other sites: Cl; site: the two atoms of one dimer)", "what_changes": "the crystal", "about": "These values are gathered from the members' own records, and the series may have further members that aren't given here. A pair of members is compared in the methods that have both. The methods disagree on it if two put it in opposite orders, each by more than any stated margin, and it's otherwise too close to tell if one is within that margin. Signs are counted likewise. A percentage is null where the mean size is within the margin. Agreement between methods doesn't show that they're right.", "quantities": [{"quantity": "the barrier from the lowest earlier minimum on the surface to the saddle, in eV", "methods_and_checks": ["Plane-wave PAW DFT on slabs in the DFT code, with no zero-point terms. A learned potential proposed the structures, r²SCAN+rVV10 converged them, and any other method is a single point on those. This sort of step missed our check against measurements. Against 3 measured activation energies of hydrides' and HCl's sticking on Si(001) and Ge(001), with zero-point terms added and the lowest of our mechanisms for each, r²SCAN+rVV10 was off by 0.33 eV on average (98% of their mean size), and too low in each. On the same structures the error was 0.26 eV (77%) in HSE06-D3(BJ), 0.21 eV (62%) in rev-vdW-DF2, 0.19 eV (57%) in RPBE. An apparent activation energy of sticking is only a rough measure of the saddle's energy from the gas. RPBE has no dispersion term, so can put a state that dispersion binds, as it does a large adsorbed molecule, far too high. The methods' agreement is therefore also counted without it. A value “on a cluster” is a hybrid's on the slab, corrected to the named method on a cluster that is cut from it, and so isn't independent of that hybrid's."], "members": [{"member": "Ge, at the two atoms of one dimer (bare Ge and bare Ge)", "r²SCAN+rVV10": 1.02, "HSE06-D3(BJ)": 1.14, "rev-vdW-DF2": 1.15, "RPBE": 1.14, "ωB97M-V on a cluster": 1.4}, {"member": "Si, at the two atoms of one dimer (bare Si and bare Si)", "r²SCAN+rVV10": 0.68, "CCSD(T) on a cluster": 0.9, "HSE06-D3(BJ)": 0.76, "rev-vdW-DF2": 0.67, "RPBE": 0.64, "ωB97M-V on a cluster": 1.0}], "agreement": {"margin": 0.03, "all methods but RPBE and ωB97M-V on a cluster and CCSD(T) on a cluster": {"on_each_member's_sign": {"agree": 2, "disagree": 0}, "on_each_pair's_order": {"agree": 1, "disagree": 0}}, "all methods": {"on_each_member's_sign": {"agree": 2, "disagree": 0}, "on_each_pair's_order": {"agree": 1, "disagree": 0}}, "HSE06-D3(BJ) against r²SCAN+rVV10": {"on_each_member's_sign": {"agree": 2, "disagree": 0}, "on_each_pair's_order": {"agree": 1, "disagree": 0}, "mean_difference": 0.1, "mean_absolute_difference_as_percent_of_the_mean_size": 11.8, "mean_absolute_difference_in_changes_between_members_as_percent_of_their_mean_size": 11.8}, "rev-vdW-DF2 against r²SCAN+rVV10": {"on_each_member's_sign": {"agree": 2, "disagree": 0}, "on_each_pair's_order": {"agree": 1, "disagree": 0}, "mean_difference": 0.06, "mean_absolute_difference_as_percent_of_the_mean_size": 8.2, "mean_absolute_difference_in_changes_between_members_as_percent_of_their_mean_size": 41.2}, "RPBE against r²SCAN+rVV10": {"on_each_member's_sign": {"agree": 2, "disagree": 0}, "on_each_pair's_order": {"agree": 1, "disagree": 0}, "mean_difference": 0.04, "mean_absolute_difference_as_percent_of_the_mean_size": 9.4, "mean_absolute_difference_in_changes_between_members_as_percent_of_their_mean_size": 47.1}, "ωB97M-V on a cluster against r²SCAN+rVV10": {"on_each_member's_sign": {"agree": 2, "disagree": 0}, "on_each_pair's_order": {"agree": 1, "disagree": 0}, "mean_difference": 0.35, "mean_absolute_difference_as_percent_of_the_mean_size": 41.2, "mean_absolute_difference_in_changes_between_members_as_percent_of_their_mean_size": 17.6}}}, {"quantity": "the largest rise on the whole way from the reactants to the products, any desorption included, in eV", "methods_and_checks": ["Plane-wave PAW DFT on slabs in the DFT code, with no zero-point terms. A learned potential proposed the structures, r²SCAN+rVV10 converged them, and any other method is a single point on those. This sort of step missed our check against measurements. Against 3 measured activation energies of hydrides' and HCl's sticking on Si(001) and Ge(001), with zero-point terms added and the lowest of our mechanisms for each, r²SCAN+rVV10 was off by 0.33 eV on average (98% of their mean size), and too low in each. On the same structures the error was 0.26 eV (77%) in HSE06-D3(BJ), 0.21 eV (62%) in rev-vdW-DF2, 0.19 eV (57%) in RPBE. An apparent activation energy of sticking is only a rough measure of the saddle's energy from the gas. RPBE has no dispersion term, so can put a state that dispersion binds, as it does a large adsorbed molecule, far too high. The methods' agreement is therefore also counted without it. A value “on a cluster” is a hybrid's on the slab, corrected to the named method on a cluster that is cut from it, and so isn't independent of that hybrid's."], "members": [{"member": "Ge, at the two atoms of one dimer (bare Ge and bare Ge)", "r²SCAN+rVV10": 1.02, "HSE06-D3(BJ)": 1.14, "rev-vdW-DF2": 1.15, "RPBE": 1.14, "ωB97M-V on a cluster": 1.4}, {"member": "Si, at the two atoms of one dimer (bare Si and bare Si)", "r²SCAN+rVV10": 0.68, "CCSD(T) on a cluster": 0.9, "HSE06-D3(BJ)": 0.76, "rev-vdW-DF2": 0.67, "RPBE": 0.64, "ωB97M-V on a cluster": 1.0}], "agreement": {"margin": 0.03, "all methods but RPBE and ωB97M-V on a cluster and CCSD(T) on a cluster": {"on_each_member's_sign": {"agree": 2, "disagree": 0}, "on_each_pair's_order": {"agree": 1, "disagree": 0}}, "all methods": {"on_each_member's_sign": {"agree": 2, "disagree": 0}, "on_each_pair's_order": {"agree": 1, "disagree": 0}}, "HSE06-D3(BJ) against r²SCAN+rVV10": {"on_each_member's_sign": {"agree": 2, "disagree": 0}, "on_each_pair's_order": {"agree": 1, "disagree": 0}, "mean_difference": 0.1, "mean_absolute_difference_as_percent_of_the_mean_size": 11.8, "mean_absolute_difference_in_changes_between_members_as_percent_of_their_mean_size": 11.8}, "rev-vdW-DF2 against r²SCAN+rVV10": {"on_each_member's_sign": {"agree": 2, "disagree": 0}, "on_each_pair's_order": {"agree": 1, "disagree": 0}, "mean_difference": 0.06, "mean_absolute_difference_as_percent_of_the_mean_size": 8.2, "mean_absolute_difference_in_changes_between_members_as_percent_of_their_mean_size": 41.2}, "RPBE against r²SCAN+rVV10": {"on_each_member's_sign": {"agree": 2, "disagree": 0}, "on_each_pair's_order": {"agree": 1, "disagree": 0}, "mean_difference": 0.04, "mean_absolute_difference_as_percent_of_the_mean_size": 9.4, "mean_absolute_difference_in_changes_between_members_as_percent_of_their_mean_size": 47.1}, "ωB97M-V on a cluster against r²SCAN+rVV10": {"on_each_member's_sign": {"agree": 2, "disagree": 0}, "on_each_pair's_order": {"agree": 1, "disagree": 0}, "mean_difference": 0.35, "mean_absolute_difference_as_percent_of_the_mean_size": 41.2, "mean_absolute_difference_in_changes_between_members_as_percent_of_their_mean_size": 17.6}}}, {"quantity": "the saddle's energy from the gas, in eV", "methods_and_checks": ["Plane-wave PAW DFT on slabs in the DFT code, with no zero-point terms. A learned potential proposed the structures, r²SCAN+rVV10 converged them, and any other method is a single point on those. This sort of step missed our check against measurements. Against 3 measured activation energies of hydrides' and HCl's sticking on Si(001) and Ge(001), with zero-point terms added and the lowest of our mechanisms for each, r²SCAN+rVV10 was off by 0.33 eV on average (98% of their mean size), and too low in each. On the same structures the error was 0.26 eV (77%) in HSE06-D3(BJ), 0.21 eV (62%) in rev-vdW-DF2, 0.19 eV (57%) in RPBE. An apparent activation energy of sticking is only a rough measure of the saddle's energy from the gas. RPBE has no dispersion term, so can put a state that dispersion binds, as it does a large adsorbed molecule, far too high. The methods' agreement is therefore also counted without it. A value “on a cluster” is a hybrid's on the slab, corrected to the named method on a cluster that is cut from it, and so isn't independent of that hybrid's."], "members": [{"member": "Ge, at the two atoms of one dimer (bare Ge and bare Ge)", "r²SCAN+rVV10": -0.48, "HSE06-D3(BJ)": -0.48, "rev-vdW-DF2": -0.17, "RPBE": 0.35, "ωB97M-V on a cluster": -0.12}, {"member": "Si, at the two atoms of one dimer (bare Si and bare Si)", "r²SCAN+rVV10": -0.8, "CCSD(T) on a cluster": -0.56, "HSE06-D3(BJ)": -0.87, "rev-vdW-DF2": -0.68, "RPBE": -0.18, "ωB97M-V on a cluster": -0.49}], "agreement": {"margin": 0.03, "all methods but RPBE and ωB97M-V on a cluster and CCSD(T) on a cluster": {"on_each_member's_sign": {"agree": 2, "disagree": 0}, "on_each_pair's_order": {"agree": 1, "disagree": 0}}, "all methods": {"on_each_member's_sign": {"agree": 1, "disagree": 1}, "on_each_pair's_order": {"agree": 1, "disagree": 0}}, "HSE06-D3(BJ) against r²SCAN+rVV10": {"on_each_member's_sign": {"agree": 2, "disagree": 0}, "on_each_pair's_order": {"agree": 1, "disagree": 0}, "mean_difference": -0.035, "mean_absolute_difference_as_percent_of_the_mean_size": 5.5, "mean_absolute_difference_in_changes_between_members_as_percent_of_their_mean_size": 21.9}, "rev-vdW-DF2 against r²SCAN+rVV10": {"on_each_member's_sign": {"agree": 2, "disagree": 0}, "on_each_pair's_order": {"agree": 1, "disagree": 0}, "mean_difference": 0.215, "mean_absolute_difference_as_percent_of_the_mean_size": 33.6, "mean_absolute_difference_in_changes_between_members_as_percent_of_their_mean_size": 59.4}, "RPBE against r²SCAN+rVV10": {"on_each_member's_sign": {"agree": 1, "disagree": 1}, "on_each_pair's_order": {"agree": 1, "disagree": 0}, "mean_difference": 0.725, "mean_absolute_difference_as_percent_of_the_mean_size": 113.3, "mean_absolute_difference_in_changes_between_members_as_percent_of_their_mean_size": 65.6}, "ωB97M-V on a cluster against r²SCAN+rVV10": {"on_each_member's_sign": {"agree": 2, "disagree": 0}, "on_each_pair's_order": {"agree": 1, "disagree": 0}, "mean_difference": 0.335, "mean_absolute_difference_as_percent_of_the_mean_size": 52.3, "mean_absolute_difference_in_changes_between_members_as_percent_of_their_mean_size": 15.6}}}, {"quantity": "the adsorption energy, in eV", "methods_and_checks": ["Plane-wave PAW DFT on slabs in the DFT code, with no zero-point terms. A learned potential proposed the structures, r²SCAN+rVV10 converged them, and any other method is a single point on those. This sort of step missed our check against measurements. Against 3 measured activation energies of hydrides' and HCl's sticking on Si(001) and Ge(001), with zero-point terms added and the lowest of our mechanisms for each, r²SCAN+rVV10 was off by 0.33 eV on average (98% of their mean size), and too low in each. On the same structures the error was 0.26 eV (77%) in HSE06-D3(BJ), 0.21 eV (62%) in rev-vdW-DF2, 0.19 eV (57%) in RPBE. An apparent activation energy of sticking is only a rough measure of the saddle's energy from the gas. RPBE has no dispersion term, so can put a state that dispersion binds, as it does a large adsorbed molecule, far too high. The methods' agreement is therefore also counted without it. A value “on a cluster” is a hybrid's on the slab, corrected to the named method on a cluster that is cut from it, and so isn't independent of that hybrid's."], "members": [{"member": "Ge, at the two atoms of one dimer (bare Ge and bare Ge)", "r²SCAN+rVV10": -1.5, "HSE06-D3(BJ)": -1.61, "rev-vdW-DF2": -1.32, "RPBE": -0.79, "ωB97M-V on a cluster": -1.52}, {"member": "Si, at the two atoms of one dimer (bare Si and bare Si)", "r²SCAN+rVV10": -1.47, "CCSD(T) on a cluster": -1.46, "HSE06-D3(BJ)": -1.64, "rev-vdW-DF2": -1.36, "RPBE": -0.82, "ωB97M-V on a cluster": -1.5}], "agreement": {"margin": 0.03, "all methods but RPBE and ωB97M-V on a cluster and CCSD(T) on a cluster": {"on_each_member's_sign": {"agree": 2, "disagree": 0}, "on_each_pair's_order": {"agree": 0, "disagree": 0, "too_close_to_tell": 1}}, "all methods": {"on_each_member's_sign": {"agree": 2, "disagree": 0}, "on_each_pair's_order": {"agree": 0, "disagree": 0, "too_close_to_tell": 1}}, "HSE06-D3(BJ) against r²SCAN+rVV10": {"on_each_member's_sign": {"agree": 2, "disagree": 0}, "on_each_pair's_order": {"agree": 0, "disagree": 0, "too_close_to_tell": 1}, "mean_difference": -0.14, "mean_absolute_difference_as_percent_of_the_mean_size": 9.4, "mean_absolute_difference_in_changes_between_members_as_percent_of_their_mean_size": 200.0}, "rev-vdW-DF2 against r²SCAN+rVV10": {"on_each_member's_sign": {"agree": 2, "disagree": 0}, "on_each_pair's_order": {"agree": 0, "disagree": 0, "too_close_to_tell": 1}, "mean_difference": 0.145, "mean_absolute_difference_as_percent_of_the_mean_size": 9.8, "mean_absolute_difference_in_changes_between_members_as_percent_of_their_mean_size": 233.3}, "RPBE against r²SCAN+rVV10": {"on_each_member's_sign": {"agree": 2, "disagree": 0}, "on_each_pair's_order": {"agree": 0, "disagree": 0, "too_close_to_tell": 1}, "mean_difference": 0.68, "mean_absolute_difference_as_percent_of_the_mean_size": 45.8, "mean_absolute_difference_in_changes_between_members_as_percent_of_their_mean_size": 200.0}, "ωB97M-V on a cluster against r²SCAN+rVV10": {"on_each_member's_sign": {"agree": 2, "disagree": 0}, "on_each_pair's_order": {"agree": 0, "disagree": 0, "too_close_to_tell": 1}, "mean_difference": -0.025, "mean_absolute_difference_as_percent_of_the_mean_size": 1.7, "mean_absolute_difference_in_changes_between_members_as_percent_of_their_mean_size": 33.3}}}, {"quantity": "the reaction energy, in eV", "methods_and_checks": ["Plane-wave PAW DFT on slabs in the DFT code, with no zero-point terms. A learned potential proposed the structures, r²SCAN+rVV10 converged them, and any other method is a single point on those. This sort of step missed our check against measurements. Against 3 measured activation energies of hydrides' and HCl's sticking on Si(001) and Ge(001), with zero-point terms added and the lowest of our mechanisms for each, r²SCAN+rVV10 was off by 0.33 eV on average (98% of their mean size), and too low in each. On the same structures the error was 0.26 eV (77%) in HSE06-D3(BJ), 0.21 eV (62%) in rev-vdW-DF2, 0.19 eV (57%) in RPBE. An apparent activation energy of sticking is only a rough measure of the saddle's energy from the gas. RPBE has no dispersion term, so can put a state that dispersion binds, as it does a large adsorbed molecule, far too high. The methods' agreement is therefore also counted without it. A value “on a cluster” is a hybrid's on the slab, corrected to the named method on a cluster that is cut from it, and so isn't independent of that hybrid's."], "members": [{"member": "Ge, at the two atoms of one dimer (bare Ge and bare Ge)", "r²SCAN+rVV10": -1.77, "HSE06-D3(BJ)": -1.83, "rev-vdW-DF2": -1.35, "RPBE": -0.9, "ωB97M-V on a cluster": -1.81}, {"member": "Si, at the two atoms of one dimer (bare Si and bare Si)", "r²SCAN+rVV10": -2.55, "CCSD(T) on a cluster": -2.54, "HSE06-D3(BJ)": -2.62, "rev-vdW-DF2": -2.33, "RPBE": -1.83, "ωB97M-V on a cluster": -2.6}], "agreement": {"margin": 0.03, "all methods but RPBE and ωB97M-V on a cluster and CCSD(T) on a cluster": {"on_each_member's_sign": {"agree": 2, "disagree": 0}, "on_each_pair's_order": {"agree": 1, "disagree": 0}}, "all methods": {"on_each_member's_sign": {"agree": 2, "disagree": 0}, "on_each_pair's_order": {"agree": 1, "disagree": 0}}, "HSE06-D3(BJ) against r²SCAN+rVV10": {"on_each_member's_sign": {"agree": 2, "disagree": 0}, "on_each_pair's_order": {"agree": 1, "disagree": 0}, "mean_difference": -0.065, "mean_absolute_difference_as_percent_of_the_mean_size": 3.0, "mean_absolute_difference_in_changes_between_members_as_percent_of_their_mean_size": 1.3}, "rev-vdW-DF2 against r²SCAN+rVV10": {"on_each_member's_sign": {"agree": 2, "disagree": 0}, "on_each_pair's_order": {"agree": 1, "disagree": 0}, "mean_difference": 0.32, "mean_absolute_difference_as_percent_of_the_mean_size": 14.8, "mean_absolute_difference_in_changes_between_members_as_percent_of_their_mean_size": 25.6}, "RPBE against r²SCAN+rVV10": {"on_each_member's_sign": {"agree": 2, "disagree": 0}, "on_each_pair's_order": {"agree": 1, "disagree": 0}, "mean_difference": 0.795, "mean_absolute_difference_as_percent_of_the_mean_size": 36.8, "mean_absolute_difference_in_changes_between_members_as_percent_of_their_mean_size": 19.2}, "ωB97M-V on a cluster against r²SCAN+rVV10": {"on_each_member's_sign": {"agree": 2, "disagree": 0}, "on_each_pair's_order": {"agree": 1, "disagree": 0}, "mean_difference": -0.045, "mean_absolute_difference_as_percent_of_the_mean_size": 2.1, "mean_absolute_difference_in_changes_between_members_as_percent_of_their_mean_size": 1.3}}}]}